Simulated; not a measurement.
{"formula": "KZn2Ge2", "space_group": "I4/mmm", "property": "orbital make-up of the electronic states", "method": {"name": "r²SCAN, with Löwdin's projections of the states", "program": "our DFT code", "known_error": "In our tests on 61 crystals, our DFT code and VASP agreed within 0.05 eV on a centre and 1 point on a share nine times in ten, but another choice of orbitals often changes a share by 10 to 60% of itself, and typically moves a centre by 0.1 eV, or by 0.3 for an early metal's d and 0.7 for a metal's p."}, "notes": ["Our DFT code projects the states on free atoms' orbitals, made orthogonal by Löwdin's method, and our own script averages over energy, so counts and shares are approximate.", "A shell's centre is the mean energy of the middle 80% of its filled states, over all its element's atoms, and its marks are the means around their 10% and 90% points. Its count includes its share of the bonds, so a formally empty shell has one too.", "In our tests against measurement (in arXiv:1505.05245 and arXiv:2007.11150), r²SCAN put the d states of Zn and Cd 1.6 to 3.2 eV too high.", "Energies are from the Fermi level, and states are counted down to −17 eV. A shell may have gaps between its marks, so its centre is a mean and needn't be a level. Weight in a distant band can pull a mark far out, and the centre too.", "Densities of states are of both spins, and are converged to about 5%, except beside narrow peaks and in dips. Those at the Fermi level are averaged over about 0.1 eV, so beside a steep edge they take in its tail.", "The empty d shell of K isn't projected on, though those of Ca, Sr and Ba are. So the other atoms' figures take in part of that weight, and can read up to about a fifth higher than they would beside one of those three.", "The rest of the states lies in shells that aren't named, such as most elements' outer s, or in no orbital, as between the atoms. Most metals' empty p shells aren't projected on, so their neighbours' counts and shares take in part of that weight."], "values": {"filled_shells": {"K 3p": {"electrons_per_atom": 6.0, "centre_eV": -14.28, "lower_mark_eV": -14.4, "upper_mark_eV": -14.2}, "Zn 3d": {"electrons_per_atom": 10.0, "centre_eV": -7.41, "lower_mark_eV": -7.7, "upper_mark_eV": -7.1}, "Ge 4s": {"electrons_per_atom": 1.6, "centre_eV": -8.45, "lower_mark_eV": -10.3, "upper_mark_eV": -3.3}, "Ge 4p": {"electrons_per_atom": 3.6, "centre_eV": -2.57, "lower_mark_eV": -6.6, "upper_mark_eV": -0.6}}, "states_at_the_fermi_level_per_eV_per_atom": 0.23, "mean_states_per_eV_per_atom_in_ranges_from_the_fermi_level": {"−1.5 to 0 eV": 0.39, "−0.3 to 0 eV": 0.25, "0 to 0.3 eV": 0.24, "0 to 1.5 eV": 0.18}, "shares_at_the_fermi_level_percent": {"Ge 4p": 79, "Ge 4s": 3, "Zn 3d": 2, "the rest": 15}, "states_at_the_fermi_level_per_eV_per_atom_of_its_element": {"Zn 3d": 0.014, "Ge 4s": 0.018, "Ge 4p": 0.47}}, "structure": {"cell": {"a": 4.366, "c": 10.703}, "sites": [["K", "2a", 0, 0, 0], ["Zn", "4d", 0, 0.5, 0.25], ["Ge", "4e", 0, 0, 0.3812]], "relaxed_in": "r²SCAN", "starting_structure": "a calculated one from the Alexandria database"}, "ground_state": {"method": "r²SCAN", "program": "our DFT code", "energy_above_hull_meV_per_atom": 41, "magnetic_order": "none"}, "notes_on_the_results": {"notes": ["Within 1.5 eV of the Fermi level the density of states, per eV and atom and averaged over about 0.1 eV, is highest (0.53) at −1.35 eV. Within 1.5 eV of the Fermi level it is lowest (0.13) at +0.75 eV."]}, "run_times": {"this_property": ["Our DFT code, r²SCAN single point with density of states (5 atoms, 9×9×9 k-mesh, 16×16×16 k-mesh for the density of states): 50 s on 4 vCPUs (Intel Xeon)."]}}